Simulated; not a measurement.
{"material": "amorphous Al₀.₉Sr₀.₁O₀.₈₈N₀.₃₈ on GaN", "family": "amorphous insulators on GaN and silicon carbide", "design": {"channel": "GaN", "host": "Al", "guest": "Sr", "share": 0.1, "nitrogen": 0.3}, "what": "one periodic stack of amorphous Al₀.₉Sr₀.₁O₀.₈₈N₀.₃₈ and GaN(0001), with two interfaces", "formula": "Al53Ga120Sr6H18N145O57", "method": "Quenched from the melt with the learned potential PET-MAD, and partly relaxed in r²SCAN with the channel's inner planes held. The barriers use this stack's line-up, HSE06 edges for the channel, and dielectric-dependent PBE0 edges for the vibrating glass. The channel is two mirrored halves, whose backs are capped with hydrogen and face each other across a gap.", "check_against_measurements": {"summary": "Barriers for holes were compared with 18 photoemission values from three groups, mostly of simple oxides on GaN. A change of insulator within one group's values was 0.63 eV off, against 1.03 eV for predicting no change, but among the metal oxides alone it was hardly better than predicting no change. Barriers for electrons failed the same check (1.6 eV off, no better than no change), and oxynitrides, the interface's own dipole and the other properties are unchecked.", "properties": {"barrier for holes": {"bar": "missed, with an error in a change of 0.63 eV, where 0.5 was allowed and predicting no change gives 1.03", "least_change_taken_as_resolved": "0.65 eV"}}, "failed": {"barrier for electrons": "an error in a change of 1.63 eV, against a bar of 0.50 and 1.60 for predicting no change"}}, "known_limit": "Against 12 measured cases on GaN and SiC, ten of this method's conduction edges were within about 0.8 eV, as often high as low. MgO's was about 3 eV too low, and that of an oxide of Al and Ti 1.5 eV too high. So a change in the barrier for electrons between insulators was no better than predicting none.", "caveats": ["By our own rule, a cell is partly crystallised if its cations' strongest Bragg peak is over half a perfect crystal's. Glassy ones have 0.15 to 0.4 of it, and some lie between.", "The hybrid's gaps of these glasses can miss those of real films by about 2 eV either way. Silica's is 9.9 eV against a measured 8.9 (Afanas'ev and Stesmans, 2000), and MgO's barriers on GaN are 2.3 eV for holes and 0.1 for electrons, against a measured 1.2 and 2.8 (Supardan and colleagues, 2019)."], "against_photoemission": "This very pair wasn't compared. In the check's Al₂O₃ on GaN, the insulator's conduction edge over the channel's valence edge is 0.13 eV above the median of 3 series of measurements (whose values span 0.8 eV), and the barrier for holes is within 0.1 eV of the median of 2 series of measurements (whose values span 0.8 eV). Nitrogen moves the valence edge, and this design may miss by another amount.", "quench_ps": 13.8, "partly_crystallised": false, "strongest_bragg_peak_of_the_cations": 0.336, "barriers_ev": {"electrons": 1.566, "holes": 0.358}, "r2scan_gap_at_one_k_point_ev": 1.056, "largest_force_left_ev_angstrom": 0.082, "structure_from_learned_potential": {"lattice_angstrom": [[9.567, 5.524, 0.0], [-9.567, 5.524, 0.0], [0.0, 0.0, 47.099]], "sites_fractional": [["Ga", 0.0087, 0.5141, 0.5958], ["Ga", 0.1796, 0.8451, 0.5977], ["Ga", 0.0077, 0.0076, 0.5942], ["Ga", 0.1775, 0.3436, 0.5945], ["Ga", 0.3424, 0.6743, 0.5977], ["Ga", 0.3402, 0.1689, 0.5914], ["Ga", 0.5072, 0.5031, 0.5952], ["Ga", 0.6717, 0.8429, 0.5987], ["Ga", 0.5094, 0.0078, 0.5944], ["Ga", 0.6796, 0.3482, 0.5961], ["Ga", 0.8421, 0.6822, 0.5956], ["Ga", 0.8443, 0.1787, 0.5945], ["N", 0.1797, 0.6775, 0.5831], ["N", 0.3432, 0.0038, 0.58], ["N", 0.1727, 0.1748, 0.5819], ["N", 0.3437, 0.5101, 0.5825], ["N", 0.5069, 0.8378, 0.5828], ["N", 0.5082, 0.3408, 0.5808], ["N", 0.6703, 0.6754, 0.5835], ["N", 0.8378, 0.0064, 0.5827], ["N", 0.6765, 0.1772, 0.5826], ["N", 0.8427, 0.515, 0.5811], ["N", 0.0103, 0.8431, 0.5815], ["N", 0.0102, 0.3435, 0.5817], ["Ga", 0.1687, 0.6685, 0.5413], ["Ga", 0.3337, 0.9988, 0.5397], ["Ga", 0.1669, 0.1676, 0.54], ["Ga", 0.335, 0.5021, 0.5406], ["Ga", 0.5007, 0.8331, 0.5411], ["Ga", 0.502, 0.335, 0.5399], ["Ga", 0.6675, 0.6681, 0.5412], ["Ga", 0.833, 0.0, 0.5408], ["Ga", 0.6676, 0.1684, 0.5407], ["Ga", 0.8345, 0.5019, 0.5405], ["Ga", 0.0017, 0.8339, 0.5405], ["Ga", 0.0012, 0.3351, 0.5404], ["N", 0.0, 0.5, 0.527], ["N", 0.1667, 0.8333, 0.527], ["N", 0.0, 0.0, 0.527], ["N", 0.1667, 0.3333, 0.527], ["N", 0.3333, 0.6667, 0.527], ["N", 0.3333, 0.1667, 0.527], ["N", 0.5, 0.5, 0.527], ["N", 0.6667, 0.8333, 0.527], ["N", 0.5, 0.0, 0.527], ["N", 0.6667, 0.3333, 0.527], ["N", 0.8333, 0.6667, 0.527], ["N", 0.8333, 0.1667, 0.527], ["Ga", 0.0, 0.5, 0.4854], ["Ga", 0.1667, 0.8333, 0.4854], ["Ga", 0.0, 0.0, 0.4854], ["Ga", 0.1667, 0.3333, 0.4854], ["Ga", 0.3333, 0.6667, 0.4854], ["Ga", 0.3333, 0.1667, 0.4854], ["Ga", 0.5, 0.5, 0.4854], ["Ga", 0.6667, 0.8333, 0.4854], ["Ga", 0.5, 0.0, 0.4854], ["Ga", 0.6667, 0.3333, 0.4854], ["Ga", 0.8333, 0.6667, 0.4854], ["Ga", 0.8333, 0.1667, 0.4854], ["N", 0.1667, 0.6667, 0.4718], ["N", 0.3333, 1.0, 0.4718], ["N", 0.1667, 0.1667, 0.4718], ["N", 0.3333, 0.5, 0.4718], ["N", 0.5, 0.8333, 0.4718], ["N", 0.5, 0.3333, 0.4718], ["N", 0.6667, 0.6667, 0.4718], ["N", 0.8333, 1.0, 0.4718], ["N", 0.6667, 0.1667, 0.4718], ["N", 0.8333, 0.5, 0.4718], ["N", 0.0, 0.8333, 0.4718], ["N", 1.0, 0.3333, 0.4718], ["Ga", 0.1667, 0.6667, 0.4303], ["Ga", 0.3333, 1.0, 0.4303], ["Ga", 0.1667, 0.1667, 0.4303], ["Ga", 0.3333, 0.5, 0.4303], ["Ga", 0.5, 0.8333, 0.4303], ["Ga", 0.5, 0.3333, 0.4303], ["Ga", 0.6667, 0.6667, 0.4303], ["Ga", 0.8333, 1.0, 0.4303], ["Ga", 0.6667, 0.1667, 0.4303], ["Ga", 0.8333, 0.5, 0.4303], ["Ga", 0.0, 0.8333, 0.4303], ["Ga", 1.0, 0.3333, 0.4303], ["N", 0.0, 0.5, 0.4167], ["N", 0.1667, 0.8333, 0.4167], ["N", 0.0, 0.0, 0.4167], ["N", 0.1667, 0.3333, 0.4167], ["N", 0.3333, 0.6667, 0.4167], ["N", 0.3333, 0.1667, 0.4167], ["N", 0.5, 0.5, 0.4167], ["N", 0.6667, 0.8333, 0.4167], ["N", 0.5, 0.0, 0.4167], ["N", 0.6667, 0.3333, 0.4167], ["N", 0.8333, 0.6667, 0.4167], ["N", 0.8333, 0.1667, 0.4167], ["Ga", 0.0, 0.5, 0.3751], ["Ga", 0.1667, 0.8333, 0.3751], ["Ga", 0.0, 0.0, 0.3751], ["Ga", 0.1667, 0.3333, 0.3751], ["Ga", 0.3333, 0.6667, 0.3751], ["Ga", 0.3333, 0.1667, 0.3751], ["Ga", 0.5, 0.5, 0.3751], ["Ga", 0.6667, 0.8333, 0.3751], ["Ga", 0.5, 0.0, 0.3751], ["Ga", 0.6667, 0.3333, 0.3751], ["Ga", 0.8333, 0.6667, 0.3751], ["Ga", 0.8333, 0.1667, 0.3751], ["N", 0.1667, 0.6667, 0.3616], ["N", 0.3333, 1.0, 0.3616], ["N", 0.1667, 0.1667, 0.3616], ["N", 0.3333, 0.5, 0.3616], ["N", 0.5, 0.8333, 0.3616], ["N", 0.5, 0.3333, 0.3616], ["N", 0.6667, 0.6667, 0.3616], ["N", 0.8333, 1.0, 0.3616], ["N", 0.6667, 0.1667, 0.3616], ["N", 0.8333, 0.5, 0.3616], ["N", 0.0, 0.8333, 0.3616], ["N", 1.0, 0.3333, 0.3616], ["H", 0.3333, 1.0, 0.3399], ["H", 0.1667, 0.1667, 0.3399], ["H", 0.3333, 0.5, 0.3399], ["H", 0.5, 0.8333, 0.3399], ["H", 0.6667, 0.6667, 0.3399], ["H", 0.6667, 0.1667, 0.3399], ["H", 0.8333, 0.5, 0.3399], ["H", 0.0, 0.8333, 0.3399], ["H", 1.0, 0.3333, 0.3399], ["Ga", 0.0009, 0.4999, 0.0018], ["Ga", 0.1665, 0.8367, 0.0009], ["Ga", 0.9972, 0.9991, 0.9993], ["Ga", 0.1648, 0.3343, 0.0021], ["Ga", 0.3274, 0.6615, 0.0014], ["Ga", 0.3277, 0.1681, 0.0002], ["Ga", 0.5, 0.4983, 0.9973], ["Ga", 0.6639, 0.83, 0.0012], ["Ga", 0.4928, 0.9923, 0.0025], ["Ga", 0.658, 0.3268, 0.0013], ["Ga", 0.8333, 0.6609, 0.9981], ["Ga", 0.8296, 0.1626, 0.0011], ["N", 0.1668, 0.6691, 0.0149], ["N", 0.3319, 0.0035, 0.0137], ["N", 0.1636, 0.1664, 0.0144], ["N", 0.3349, 0.4994, 0.0136], ["N", 0.4954, 0.8268, 0.0141], ["N", 0.4947, 0.3316, 0.0139], ["N", 0.6677, 0.664, 0.012], ["N", 0.8283, 0.9961, 0.0143], ["N", 0.6613, 0.1608, 0.0143], ["N", 0.8287, 0.4948, 0.0139], ["N", 0.9949, 0.8304, 0.0131], ["N", 0.9957, 0.3294, 0.0143], ["Ga", 0.167, 0.6673, 0.0558], ["Ga", 0.3329, 0.0009, 0.0555], ["Ga", 0.1663, 0.1662, 0.0554], ["Ga", 0.3347, 0.5001, 0.0552], ["Ga", 0.4997, 0.8323, 0.0557], ["Ga", 0.499, 0.3334, 0.0551], ["Ga", 0.6671, 0.6656, 0.0544], ["Ga", 0.8332, 0.9996, 0.0554], ["Ga", 0.6666, 0.1664, 0.0556], ["Ga", 0.8327, 0.4999, 0.0552], ["Ga", 0.9986, 0.8327, 0.0547], ["Ga", 0.9993, 0.3326, 0.0557], ["N", 0.0, 0.5, 0.0687], ["N", 0.1667, 0.8333, 0.0687], ["N", 0.0, 0.0, 0.0687], ["N", 0.1667, 0.3333, 0.0687], ["N", 0.3333, 0.6667, 0.0687], ["N", 0.3333, 0.1667, 0.0687], ["N", 0.5, 0.5, 0.0687], ["N", 0.6667, 0.8333, 0.0687], ["N", 0.5, 0.0, 0.0687], ["N", 0.6667, 0.3333, 0.0687], ["N", 0.8333, 0.6667, 0.0687], ["N", 0.8333, 0.1667, 0.0687], ["Ga", 0.0, 0.5, 0.1103], ["Ga", 0.1667, 0.8333, 0.1103], ["Ga", 0.0, 0.0, 0.1103], ["Ga", 0.1667, 0.3333, 0.1103], ["Ga", 0.3333, 0.6667, 0.1103], ["Ga", 0.3333, 0.1667, 0.1103], ["Ga", 0.5, 0.5, 0.1103], ["Ga", 0.6667, 0.8333, 0.1103], ["Ga", 0.5, 0.0, 0.1103], ["Ga", 0.6667, 0.3333, 0.1103], ["Ga", 0.8333, 0.6667, 0.1103], ["Ga", 0.8333, 0.1667, 0.1103], ["N", 0.1667, 0.6667, 0.1239], ["N", 0.3333, 1.0, 0.1239], ["N", 0.1667, 0.1667, 0.1239], ["N", 0.3333, 0.5, 0.1239], ["N", 0.5, 0.8333, 0.1239], ["N", 0.5, 0.3333, 0.1239], ["N", 0.6667, 0.6667, 0.1239], ["N", 0.8333, 1.0, 0.1239], ["N", 0.6667, 0.1667, 0.1239], ["N", 0.8333, 0.5, 0.1239], ["N", 0.0, 0.8333, 0.1239], ["N", 1.0, 0.3333, 0.1239], ["Ga", 0.1667, 0.6667, 0.1654], ["Ga", 0.3333, 1.0, 0.1654], ["Ga", 0.1667, 0.1667, 0.1654], ["Ga", 0.3333, 0.5, 0.1654], ["Ga", 0.5, 0.8333, 0.1654], ["Ga", 0.5, 0.3333, 0.1654], ["Ga", 0.6667, 0.6667, 0.1654], ["Ga", 0.8333, 1.0, 0.1654], ["Ga", 0.6667, 0.1667, 0.1654], ["Ga", 0.8333, 0.5, 0.1654], ["Ga", 0.0, 0.8333, 0.1654], ["Ga", 1.0, 0.3333, 0.1654], ["N", 0.0, 0.5, 0.179], ["N", 0.1667, 0.8333, 0.179], ["N", 0.0, 0.0, 0.179], ["N", 0.1667, 0.3333, 0.179], ["N", 0.3333, 0.6667, 0.179], ["N", 0.3333, 0.1667, 0.179], ["N", 0.5, 0.5, 0.179], ["N", 0.6667, 0.8333, 0.179], ["N", 0.5, 0.0, 0.179], ["N", 0.6667, 0.3333, 0.179], ["N", 0.8333, 0.6667, 0.179], ["N", 0.8333, 0.1667, 0.179], ["Ga", 0.0, 0.5, 0.2206], ["Ga", 0.1667, 0.8333, 0.2206], ["Ga", 0.0, 0.0, 0.2206], ["Ga", 0.1667, 0.3333, 0.2206], ["Ga", 0.3333, 0.6667, 0.2206], ["Ga", 0.3333, 0.1667, 0.2206], ["Ga", 0.5, 0.5, 0.2206], ["Ga", 0.6667, 0.8333, 0.2206], ["Ga", 0.5, 0.0, 0.2206], ["Ga", 0.6667, 0.3333, 0.2206], ["Ga", 0.8333, 0.6667, 0.2206], ["Ga", 0.8333, 0.1667, 0.2206], ["N", 0.1667, 0.6667, 0.2342], ["N", 0.3333, 1.0, 0.2342], ["N", 0.1667, 0.1667, 0.2342], ["N", 0.3333, 0.5, 0.2342], ["N", 0.5, 0.8333, 0.2342], ["N", 0.5, 0.3333, 0.2342], ["N", 0.6667, 0.6667, 0.2342], ["N", 0.8333, 1.0, 0.2342], ["N", 0.6667, 0.1667, 0.2342], ["N", 0.8333, 0.5, 0.2342], ["N", 0.0, 0.8333, 0.2342], ["N", 1.0, 0.3333, 0.2342], ["H", 0.3333, 1.0, 0.2558], ["H", 0.1667, 0.1667, 0.2558], ["H", 0.3333, 0.5, 0.2558], ["H", 0.5, 0.8333, 0.2558], ["H", 0.6667, 0.6667, 0.2558], ["H", 0.6667, 0.1667, 0.2558], ["H", 0.8333, 0.5, 0.2558], ["H", 0.0, 0.8333, 0.2558], ["H", 1.0, 0.3333, 0.2558], ["O", 0.4918, 0.9714, 0.9621], ["O", 0.0444, 0.0364, 0.8645], ["Al", 0.3663, 0.0163, 0.6501], ["O", 0.6816, 0.3278, 0.8711], ["Sr", 0.3548, 0.4462, 0.8431], ["O", 0.9697, 0.4952, 0.8612], ["O", 0.0414, 0.8733, 0.6864], ["O", 0.6756, 0.4992, 0.7655], ["Al", 0.9946, 0.0096, 0.9012], ["O", 0.3783, 0.6723, 0.6403], ["N", 0.221, 0.589, 0.759], ["Al", 0.6174, 0.9374, 0.7661], ["Al", 0.4885, 0.7378, 0.819], ["Al", 0.4952, 0.8456, 0.6569], ["O", 0.105, 0.685, 0.9147], ["Al", 0.1561, 0.0228, 0.7096], ["Al", 0.8543, 0.1952, 0.7997], ["N", 0.8085, 0.7851, 0.8486], ["Al", 0.6341, 0.1363, 0.9497], ["N", 0.3215, 0.0327, 0.7221], ["O", 0.6343, 0.9691, 0.8614], ["O", 0.3679, 0.1677, 0.6292], ["O", 0.4625, 0.2889, 0.9096], ["Al", 0.3582, 0.1608, 0.8158], ["O", 0.7123, 0.9101, 0.7383], ["N", 0.6799, 0.8644, 0.641], ["Al", 0.8221, 0.9975, 0.9482], ["Al", 0.3508, 0.5023, 0.6529], ["Al", 0.7812, 0.111, 0.8502], ["O", 0.011, 0.968, 0.7376], ["Al", 0.946, 0.6867, 0.8133], ["N", 0.9944, 0.0385, 0.9612], ["Al", 0.5055, 0.3185, 0.645], ["Al", 0.4855, 0.1815, 0.7087], ["O", 0.1909, 0.3819, 0.6344], ["O", 0.3262, 0.7579, 0.8106], ["O", 0.1188, 0.4498, 0.909], ["Al", 0.4898, 0.3282, 0.9452], ["O", 0.3148, 0.1965, 0.9598], ["Al", 0.8522, 0.5401, 0.6455], ["Al", 0.3476, 0.3578, 0.7132], ["O", 0.5798, 0.5158, 0.8691], ["O", 0.5047, 0.9906, 0.6339], ["O", 0.1984, 0.1614, 0.8121], ["O", 0.8536, 0.4191, 0.9148], ["O", 0.4142, 0.0317, 0.82], ["O", 0.4546, 0.7004, 0.8553], ["N", 0.8555, 0.7086, 0.6368], ["Sr", 0.1225, 0.1949, 0.7655], ["Al", 0.8062, 0.882, 0.816], ["O", 0.789, 0.1345, 0.9613], ["O", 0.3809, 0.9019, 0.6781], ["O", 0.8596, 0.6283, 0.9582], ["N", 0.0946, 0.8142, 0.8351], ["O", 0.4505, 0.9088, 0.7521], ["Sr", 0.7543, 0.2669, 0.6723], ["O", 0.1723, 0.3554, 0.9618], ["Al", 0.4733, 0.9447, 0.7118], ["O", 0.634, 0.8678, 0.7993], ["N", 0.0147, 0.5136, 0.9621], ["O", 0.8821, 0.1893, 0.6351], ["N", 0.6849, 0.3845, 0.6352], ["Al", 0.0366, 0.4635, 0.7695], ["Al", 0.4778, 0.8461, 0.8759], ["N", 0.5513, 0.6058, 0.8099], ["O", 0.421, 0.2626, 0.8463], ["O", 0.6165, 0.1228, 0.914], ["N", 0.7417, 0.7429, 0.6947], ["Al", 0.3616, 0.5533, 0.7562], ["Sr", 0.6638, 0.7289, 0.8978], ["N", 0.0004, 0.5963, 0.787], ["O", 0.5183, 0.4865, 0.9592], ["O", 0.106, 0.1899, 0.912], ["Al", 0.5004, 0.3551, 0.7581], ["Al", 0.0319, 0.3716, 0.6468], ["Al", 0.2816, 0.8638, 0.8355], ["Al", 0.0569, 0.292, 0.8892], ["O", 0.7845, 0.5367, 0.8272], ["O", 0.5225, 0.8183, 0.6965], ["Al", 0.8832, 0.7043, 0.701], ["Al", 0.0368, 0.2341, 0.6993], ["O", 0.8739, 0.3908, 0.7476], ["Al", 0.0185, 0.5315, 0.8957], ["N", 0.3525, 0.3893, 0.7535], ["N", 0.0286, 0.3759, 0.6846], ["N", 0.9937, 0.5054, 0.6351], ["N", 0.7045, 0.1219, 0.7746], ["Al", 0.8726, 0.9918, 0.7209], ["O", 0.5451, 0.6685, 0.7502], ["O", 0.9926, 0.0011, 0.6346], ["O", 0.8274, 0.9641, 0.9125], ["N", 0.6227, 0.1341, 0.715], ["O", 0.0181, 0.3187, 0.7873], ["N", 0.6464, 0.3067, 0.9606], ["O", 0.4817, 0.4714, 0.6369], ["Al", 0.3572, 0.0121, 0.7588], ["N", 0.8591, 0.7831, 0.7883], ["O", 0.8964, 0.0575, 0.6853], ["O", 0.022, 0.867, 0.8997], ["Al", 0.5299, 0.3384, 0.8756], ["Al", 0.7477, 0.2595, 0.8961], ["O", 0.5038, 0.3401, 0.7198], ["Al", 0.0426, 0.6908, 0.9481], ["O", 0.3391, 0.8751, 0.8705], ["Al", 0.0326, 0.8705, 0.6481], ["O", 0.327, 0.6574, 0.9604], ["O", 0.8715, 0.5595, 0.6825], ["Al", 0.7246, 0.7358, 0.6563], ["N", 0.4612, 0.1945, 0.7798], ["Al", 0.8106, 0.4064, 0.8436], ["Al", 0.0005, 0.8266, 0.76], ["O", 0.1232, 0.303, 0.8557], ["Al", 0.163, 0.5, 0.9461], ["O", 0.3808, 0.4946, 0.6892], ["Al", 0.8553, 0.5384, 0.7573], ["O", 0.1894, 0.8769, 0.7721], ["Al", 0.6638, 0.6495, 0.7779], ["N", 0.9438, 0.6873, 0.7348], ["N", 0.8895, 0.0762, 0.8223], ["O", 0.872, 0.2155, 0.8816], ["Al", 0.151, 0.193, 0.9487], ["O", 0.1678, 0.8461, 0.9623], ["Sr", 0.1244, 0.6365, 0.6874], ["Al", 0.4844, 0.8121, 0.9476], ["N", 0.1808, 0.1997, 0.7058], ["Al", 0.2003, 0.7184, 0.781], ["Al", 0.858, 0.0269, 0.6488], ["Al", 0.5898, 0.1522, 0.8013], ["Al", 0.6761, 0.6072, 0.8384], ["O", 0.4858, 0.8, 0.9115], ["Al", 0.6122, 0.7527, 0.7161], ["Al", 0.0698, 0.1476, 0.8364], ["N", 0.7525, 0.2366, 0.8257], ["O", 0.655, 0.8448, 0.9608], ["Sr", 0.2748, 0.9476, 0.9129], ["N", 0.1908, 0.88, 0.6366], ["Al", 0.9953, 0.8544, 0.8608], ["Al", 0.8259, 0.4497, 0.95], ["O", 0.9218, 0.171, 0.7321], ["O", 0.4774, 0.1909, 0.6721], ["Al", 0.7739, 0.2055, 0.7397]]}, "structure_after_r2scan": {"lattice_angstrom": [[9.567, 5.524, 0.0], [-9.567, 5.524, 0.0], [0.0, 0.0, 47.099]], "sites_fractional": [["Ga", 0.0041, 0.5086, 0.5963], ["Ga", 0.1764, 0.8421, 0.5974], ["Ga", 0.0051, 0.0031, 0.5945], ["Ga", 0.1734, 0.3405, 0.5949], ["Ga", 0.3393, 0.6707, 0.5978], ["Ga", 0.3372, 0.1657, 0.5914], ["Ga", 0.5029, 0.4991, 0.5954], ["Ga", 0.6683, 0.8387, 0.5987], ["Ga", 0.5068, 0.0049, 0.5944], ["Ga", 0.6761, 0.3454, 0.5963], ["Ga", 0.8388, 0.677, 0.5961], ["Ga", 0.8426, 0.1746, 0.5941], ["N", 0.1759, 0.6731, 0.5832], ["N", 0.3413, 0.0015, 0.5799], ["N", 0.1696, 0.1719, 0.5821], ["N", 0.3402, 0.5063, 0.5826], ["N", 0.5042, 0.8351, 0.5828], ["N", 0.5051, 0.3381, 0.5807], ["N", 0.6671, 0.6713, 0.5837], ["N", 0.8353, 0.0022, 0.5825], ["N", 0.6746, 0.1743, 0.5827], ["N", 0.8393, 0.5113, 0.5811], ["N", 0.0062, 0.8387, 0.5814], ["N", 0.0076, 0.3401, 0.5815], ["Ga", 0.1683, 0.6679, 0.5416], ["Ga", 0.3337, 0.9986, 0.5397], ["Ga", 0.1663, 0.1674, 0.5403], ["Ga", 0.3345, 0.5016, 0.5408], ["Ga", 0.5003, 0.8328, 0.5412], ["Ga", 0.5017, 0.3348, 0.5401], ["Ga", 0.6671, 0.6676, 0.5415], ["Ga", 0.8328, 0.9995, 0.5409], ["Ga", 0.6674, 0.1681, 0.5409], ["Ga", 0.8342, 0.5017, 0.5406], ["Ga", 0.001, 0.8332, 0.5406], ["Ga", 0.001, 0.3349, 0.5404], ["N", 0.0, 0.5, 0.527], ["N", 0.1667, 0.8333, 0.527], ["N", 0.0, 0.0, 0.527], ["N", 0.1667, 0.3333, 0.527], ["N", 0.3333, 0.6667, 0.527], ["N", 0.3333, 0.1667, 0.527], ["N", 0.5, 0.5, 0.527], ["N", 0.6667, 0.8333, 0.527], ["N", 0.5, 0.0, 0.527], ["N", 0.6667, 0.3333, 0.527], ["N", 0.8333, 0.6667, 0.527], ["N", 0.8333, 0.1667, 0.527], ["Ga", 0.0, 0.5, 0.4854], ["Ga", 0.1667, 0.8333, 0.4854], ["Ga", 0.0, 0.0, 0.4854], ["Ga", 0.1667, 0.3333, 0.4854], ["Ga", 0.3333, 0.6667, 0.4854], ["Ga", 0.3333, 0.1667, 0.4854], ["Ga", 0.5, 0.5, 0.4854], ["Ga", 0.6667, 0.8333, 0.4854], ["Ga", 0.5, 0.0, 0.4854], ["Ga", 0.6667, 0.3333, 0.4854], ["Ga", 0.8333, 0.6667, 0.4854], ["Ga", 0.8333, 0.1667, 0.4854], ["N", 0.1667, 0.6667, 0.4718], ["N", 0.3333, 1.0, 0.4718], ["N", 0.1667, 0.1667, 0.4718], ["N", 0.3333, 0.5, 0.4718], ["N", 0.5, 0.8333, 0.4718], ["N", 0.5, 0.3333, 0.4718], ["N", 0.6667, 0.6667, 0.4718], ["N", 0.8333, 1.0, 0.4718], ["N", 0.6667, 0.1667, 0.4718], ["N", 0.8333, 0.5, 0.4718], ["N", 0.0, 0.8333, 0.4718], ["N", 1.0, 0.3333, 0.4718], ["Ga", 0.1667, 0.6667, 0.4303], ["Ga", 0.3333, 1.0, 0.4303], ["Ga", 0.1667, 0.1667, 0.4303], ["Ga", 0.3333, 0.5, 0.4303], ["Ga", 0.5, 0.8333, 0.4303], ["Ga", 0.5, 0.3333, 0.4303], ["Ga", 0.6667, 0.6667, 0.4303], ["Ga", 0.8333, 1.0, 0.4303], ["Ga", 0.6667, 0.1667, 0.4303], ["Ga", 0.8333, 0.5, 0.4303], ["Ga", 0.0, 0.8333, 0.4303], ["Ga", 1.0, 0.3333, 0.4303], ["N", 0.0, 0.5, 0.4167], ["N", 0.1667, 0.8333, 0.4167], ["N", 0.0, 0.0, 0.4167], ["N", 0.1667, 0.3333, 0.4167], ["N", 0.3333, 0.6667, 0.4167], ["N", 0.3333, 0.1667, 0.4167], ["N", 0.5, 0.5, 0.4167], ["N", 0.6667, 0.8333, 0.4167], ["N", 0.5, 0.0, 0.4167], ["N", 0.6667, 0.3333, 0.4167], ["N", 0.8333, 0.6667, 0.4167], ["N", 0.8333, 0.1667, 0.4167], ["Ga", 0.0, 0.5, 0.3751], ["Ga", 0.1667, 0.8333, 0.3751], ["Ga", 0.0, 0.0, 0.3751], ["Ga", 0.1667, 0.3333, 0.3751], ["Ga", 0.3333, 0.6667, 0.3751], ["Ga", 0.3333, 0.1667, 0.3751], ["Ga", 0.5, 0.5, 0.3751], ["Ga", 0.6667, 0.8333, 0.3751], ["Ga", 0.5, 0.0, 0.3751], ["Ga", 0.6667, 0.3333, 0.3751], ["Ga", 0.8333, 0.6667, 0.3751], ["Ga", 0.8333, 0.1667, 0.3751], ["N", 0.1667, 0.6667, 0.3616], ["N", 0.3333, 1.0, 0.3616], ["N", 0.1667, 0.1667, 0.3616], ["N", 0.3333, 0.5, 0.3616], ["N", 0.5, 0.8333, 0.3616], ["N", 0.5, 0.3333, 0.3616], ["N", 0.6667, 0.6667, 0.3616], ["N", 0.8333, 1.0, 0.3616], ["N", 0.6667, 0.1667, 0.3616], ["N", 0.8333, 0.5, 0.3616], ["N", 0.0, 0.8333, 0.3616], ["N", 1.0, 0.3333, 0.3616], ["H", 0.3333, 1.0, 0.3399], ["H", 0.1667, 0.1667, 0.3399], ["H", 0.3333, 0.5, 0.3399], ["H", 0.5, 0.8333, 0.3399], ["H", 0.6667, 0.6667, 0.3399], ["H", 0.6667, 0.1667, 0.3399], ["H", 0.8333, 0.5, 0.3399], ["H", 0.0, 0.8333, 0.3399], ["H", 1.0, 0.3333, 0.3399], ["Ga", 0.9982, 0.4971, 0.0013], ["Ga", 0.1641, 0.8337, 0.0003], ["Ga", 0.9945, 0.9963, 0.9991], ["Ga", 0.1628, 0.3316, 0.0016], ["Ga", 0.3242, 0.658, 0.001], ["Ga", 0.3249, 0.1653, 0.0001], ["Ga", 0.4975, 0.4948, 0.9972], ["Ga", 0.6612, 0.827, 0.0009], ["Ga", 0.4904, 0.9893, 0.0023], ["Ga", 0.6552, 0.3235, 0.0012], ["Ga", 0.8316, 0.6584, 0.9978], ["Ga", 0.8273, 0.1597, 0.0007], ["N", 0.1645, 0.6663, 0.0147], ["N", 0.3295, 0.0006, 0.0135], ["N", 0.1614, 0.1643, 0.0143], ["N", 0.3327, 0.4967, 0.0135], ["N", 0.4927, 0.8237, 0.0141], ["N", 0.4924, 0.3287, 0.014], ["N", 0.6657, 0.6614, 0.0118], ["N", 0.8257, 0.9936, 0.0143], ["N", 0.6595, 0.158, 0.0142], ["N", 0.8264, 0.4923, 0.0138], ["N", 0.9933, 0.8278, 0.013], ["N", 0.9938, 0.3269, 0.014], ["Ga", 0.1667, 0.6671, 0.0556], ["Ga", 0.3325, 0.0006, 0.0552], ["Ga", 0.166, 0.1662, 0.0553], ["Ga", 0.3342, 0.4997, 0.055], ["Ga", 0.4993, 0.8318, 0.0556], ["Ga", 0.4987, 0.333, 0.055], ["Ga", 0.667, 0.6653, 0.0542], ["Ga", 0.8329, 0.9994, 0.0552], ["Ga", 0.6663, 0.1661, 0.0554], ["Ga", 0.8324, 0.4996, 0.055], ["Ga", 0.9984, 0.8324, 0.0545], ["Ga", 0.9991, 0.3324, 0.0554], ["N", 0.0, 0.5, 0.0687], ["N", 0.1667, 0.8333, 0.0687], ["N", 0.0, 0.0, 0.0687], ["N", 0.1667, 0.3333, 0.0687], ["N", 0.3333, 0.6667, 0.0687], ["N", 0.3333, 0.1667, 0.0687], ["N", 0.5, 0.5, 0.0687], ["N", 0.6667, 0.8333, 0.0687], ["N", 0.5, 0.0, 0.0687], ["N", 0.6667, 0.3333, 0.0687], ["N", 0.8333, 0.6667, 0.0687], ["N", 0.8333, 0.1667, 0.0687], ["Ga", 0.0, 0.5, 0.1103], ["Ga", 0.1667, 0.8333, 0.1103], ["Ga", 0.0, 0.0, 0.1103], ["Ga", 0.1667, 0.3333, 0.1103], ["Ga", 0.3333, 0.6667, 0.1103], ["Ga", 0.3333, 0.1667, 0.1103], ["Ga", 0.5, 0.5, 0.1103], ["Ga", 0.6667, 0.8333, 0.1103], ["Ga", 0.5, 0.0, 0.1103], ["Ga", 0.6667, 0.3333, 0.1103], ["Ga", 0.8333, 0.6667, 0.1103], ["Ga", 0.8333, 0.1667, 0.1103], ["N", 0.1667, 0.6667, 0.1239], ["N", 0.3333, 1.0, 0.1239], ["N", 0.1667, 0.1667, 0.1239], ["N", 0.3333, 0.5, 0.1239], ["N", 0.5, 0.8333, 0.1239], ["N", 0.5, 0.3333, 0.1239], ["N", 0.6667, 0.6667, 0.1239], ["N", 0.8333, 1.0, 0.1239], ["N", 0.6667, 0.1667, 0.1239], ["N", 0.8333, 0.5, 0.1239], ["N", 0.0, 0.8333, 0.1239], ["N", 1.0, 0.3333, 0.1239], ["Ga", 0.1667, 0.6667, 0.1654], ["Ga", 0.3333, 1.0, 0.1654], ["Ga", 0.1667, 0.1667, 0.1654], ["Ga", 0.3333, 0.5, 0.1654], ["Ga", 0.5, 0.8333, 0.1654], ["Ga", 0.5, 0.3333, 0.1654], ["Ga", 0.6667, 0.6667, 0.1654], ["Ga", 0.8333, 1.0, 0.1654], ["Ga", 0.6667, 0.1667, 0.1654], ["Ga", 0.8333, 0.5, 0.1654], ["Ga", 0.0, 0.8333, 0.1654], ["Ga", 1.0, 0.3333, 0.1654], ["N", 0.0, 0.5, 0.179], ["N", 0.1667, 0.8333, 0.179], ["N", 0.0, 0.0, 0.179], ["N", 0.1667, 0.3333, 0.179], ["N", 0.3333, 0.6667, 0.179], ["N", 0.3333, 0.1667, 0.179], ["N", 0.5, 0.5, 0.179], ["N", 0.6667, 0.8333, 0.179], ["N", 0.5, 0.0, 0.179], ["N", 0.6667, 0.3333, 0.179], ["N", 0.8333, 0.6667, 0.179], ["N", 0.8333, 0.1667, 0.179], ["Ga", 0.0, 0.5, 0.2206], ["Ga", 0.1667, 0.8333, 0.2206], ["Ga", 0.0, 0.0, 0.2206], ["Ga", 0.1667, 0.3333, 0.2206], ["Ga", 0.3333, 0.6667, 0.2206], ["Ga", 0.3333, 0.1667, 0.2206], ["Ga", 0.5, 0.5, 0.2206], ["Ga", 0.6667, 0.8333, 0.2206], ["Ga", 0.5, 0.0, 0.2206], ["Ga", 0.6667, 0.3333, 0.2206], ["Ga", 0.8333, 0.6667, 0.2206], ["Ga", 0.8333, 0.1667, 0.2206], ["N", 0.1667, 0.6667, 0.2342], ["N", 0.3333, 1.0, 0.2342], ["N", 0.1667, 0.1667, 0.2342], ["N", 0.3333, 0.5, 0.2342], ["N", 0.5, 0.8333, 0.2342], ["N", 0.5, 0.3333, 0.2342], ["N", 0.6667, 0.6667, 0.2342], ["N", 0.8333, 1.0, 0.2342], ["N", 0.6667, 0.1667, 0.2342], ["N", 0.8333, 0.5, 0.2342], ["N", 0.0, 0.8333, 0.2342], ["N", 1.0, 0.3333, 0.2342], ["H", 0.3333, 1.0, 0.2558], ["H", 0.1667, 0.1667, 0.2558], ["H", 0.3333, 0.5, 0.2558], ["H", 0.5, 0.8333, 0.2558], ["H", 0.6667, 0.6667, 0.2558], ["H", 0.6667, 0.1667, 0.2558], ["H", 0.8333, 0.5, 0.2558], ["H", 0.0, 0.8333, 0.2558], ["H", 1.0, 0.3333, 0.2558], ["O", 0.487, 0.9657, 0.962], ["O", 0.0327, 0.0221, 0.8645], ["Al", 0.3605, 0.0116, 0.6502], ["O", 0.671, 0.3178, 0.8711], ["Sr", 0.3413, 0.4327, 0.8436], ["O", 0.958, 0.4794, 0.8609], ["O", 0.0292, 0.8616, 0.6867], ["O", 0.6605, 0.484, 0.7657], ["Al", 0.9893, 0.9986, 0.9013], ["O", 0.3773, 0.667, 0.6395], ["N", 0.201, 0.5727, 0.7575], ["Al", 0.6034, 0.9238, 0.7661], ["Al", 0.4745, 0.723, 0.8189], ["Al", 0.4861, 0.8376, 0.6573], ["O", 0.1, 0.6748, 0.9141], ["Al", 0.145, 0.0097, 0.7097], ["Al", 0.8389, 0.1784, 0.7998], ["N", 0.797, 0.7696, 0.8484], ["Al", 0.629, 0.1299, 0.9494], ["N", 0.3107, 0.0191, 0.7219], ["O", 0.6267, 0.9473, 0.8622], ["O", 0.3647, 0.1643, 0.629], ["O", 0.4525, 0.2771, 0.9096], ["Al", 0.3448, 0.1461, 0.8158], ["O", 0.6978, 0.8932, 0.7387], ["N", 0.6749, 0.8567, 0.641], ["Al", 0.817, 0.9906, 0.9479], ["Al", 0.3442, 0.4972, 0.6532], ["Al", 0.7682, 0.0947, 0.8505], ["O", 0.9975, 0.9521, 0.7375], ["Al", 0.9312, 0.6724, 0.8134], ["N", 0.9894, 0.0325, 0.9611], ["Al", 0.4988, 0.3136, 0.6455], ["Al", 0.4756, 0.1709, 0.7091], ["O", 0.1843, 0.3788, 0.6347], ["O", 0.3118, 0.7419, 0.81], ["O", 0.1085, 0.438, 0.9087], ["Al", 0.483, 0.3205, 0.945], ["O", 0.3091, 0.1895, 0.9599], ["Al", 0.8453, 0.5283, 0.6469], ["Al", 0.3333, 0.3441, 0.7135], ["O", 0.5665, 0.5035, 0.8692], ["O", 0.5045, 0.99, 0.634], ["O", 0.185, 0.1466, 0.8123], ["O", 0.8451, 0.4119, 0.9145], ["O", 0.4, 0.0157, 0.8197], ["O", 0.4365, 0.6852, 0.8552], ["N", 0.8495, 0.6983, 0.6373], ["Sr", 0.1071, 0.1781, 0.7657], ["Al", 0.7927, 0.8662, 0.816], ["O", 0.7842, 0.1284, 0.961], ["O", 0.3781, 0.899, 0.6774], ["O", 0.8553, 0.6228, 0.9581], ["N", 0.081, 0.7994, 0.8349], ["O", 0.4371, 0.8944, 0.7517], ["Sr", 0.7274, 0.2274, 0.6684], ["O", 0.1672, 0.3493, 0.9613], ["Al", 0.4603, 0.9329, 0.7118], ["O", 0.6192, 0.8537, 0.7993], ["N", 0.0089, 0.5067, 0.9615], ["O", 0.8805, 0.179, 0.6343], ["N", 0.6772, 0.3768, 0.6354], ["Al", 0.0201, 0.4469, 0.7704], ["Al", 0.4639, 0.8326, 0.8756], ["N", 0.5378, 0.5915, 0.8102], ["O", 0.4109, 0.25, 0.846], ["O", 0.6082, 0.1146, 0.9139], ["N", 0.7291, 0.7297, 0.6952], ["Al", 0.344, 0.5373, 0.7564], ["Sr", 0.6541, 0.7283, 0.8948], ["N", 0.9848, 0.5796, 0.7873], ["O", 0.5105, 0.4778, 0.9592], ["O", 0.099, 0.1801, 0.9117], ["Al", 0.4844, 0.3404, 0.7585], ["Al", 0.0241, 0.3639, 0.648], ["Al", 0.2669, 0.8485, 0.835], ["Al", 0.0447, 0.2791, 0.8892], ["O", 0.7704, 0.5204, 0.8269], ["O", 0.5095, 0.8051, 0.6965], ["Al", 0.8727, 0.6937, 0.7015], ["Al", 0.0208, 0.2151, 0.6997], ["O", 0.8631, 0.3784, 0.7472], ["Al", 0.0102, 0.5215, 0.8951], ["N", 0.3354, 0.3738, 0.7538], ["N", 0.0056, 0.3531, 0.6854], ["N", 0.9826, 0.4922, 0.6351], ["N", 0.6909, 0.1089, 0.7743], ["Al", 0.857, 0.973, 0.7208], ["O", 0.5278, 0.651, 0.7502], ["O", 0.9868, 0.9899, 0.6346], ["O", 0.8225, 0.9554, 0.9124], ["N", 0.6116, 0.1215, 0.7146], ["O", 0.003, 0.3024, 0.7876], ["N", 0.6408, 0.3002, 0.9604], ["O", 0.4746, 0.4654, 0.6369], ["Al", 0.3431, 0.9969, 0.7588], ["N", 0.8441, 0.7675, 0.7881], ["O", 0.8837, 0.0411, 0.6854], ["O", 0.0147, 0.8547, 0.8997], ["Al", 0.5188, 0.3269, 0.8755], ["Al", 0.7389, 0.2518, 0.896], ["O", 0.4892, 0.3268, 0.7203], ["Al", 0.0374, 0.6844, 0.9472], ["O", 0.329, 0.8657, 0.8698], ["Al", 0.0271, 0.8588, 0.6485], ["O", 0.3215, 0.6511, 0.9602], ["O", 0.8601, 0.5481, 0.6836], ["Al", 0.7175, 0.7265, 0.6566], ["N", 0.4466, 0.1794, 0.7798], ["Al", 0.7985, 0.3913, 0.8432], ["Al", 0.9865, 0.8123, 0.76], ["O", 0.1089, 0.2882, 0.8556], ["Al", 0.1568, 0.4932, 0.9454], ["O", 0.368, 0.4827, 0.6896], ["Al", 0.8398, 0.5233, 0.7578], ["O", 0.1746, 0.8601, 0.7716], ["Al", 0.6482, 0.6342, 0.7779], ["N", 0.9318, 0.6717, 0.7352], ["N", 0.8757, 0.06, 0.8222], ["O", 0.8596, 0.2023, 0.8818], ["Al", 0.1459, 0.1864, 0.9483], ["O", 0.1635, 0.8386, 0.9618], ["Sr", 0.0888, 0.5907, 0.701], ["Al", 0.4783, 0.8061, 0.9474], ["N", 0.1685, 0.1858, 0.7056], ["Al", 0.1839, 0.7017, 0.7809], ["Al", 0.8538, 0.017, 0.6487], ["Al", 0.5757, 0.137, 0.8012], ["Al", 0.6629, 0.5911, 0.8383], ["O", 0.4735, 0.7926, 0.9115], ["Al", 0.5965, 0.7371, 0.7164], ["Al", 0.0562, 0.1332, 0.8364], ["N", 0.7369, 0.2183, 0.826], ["O", 0.6492, 0.8396, 0.9606], ["Sr", 0.2719, 0.9395, 0.9125], ["N", 0.1876, 0.8797, 0.6358], ["Al", 0.984, 0.8401, 0.8608], ["Al", 0.8199, 0.4438, 0.9497], ["O", 0.907, 0.1524, 0.7324], ["O", 0.468, 0.184, 0.6724], ["Al", 0.7624, 0.1921, 0.7391]]}, "definitions": "The barrier for holes is the channel's valence edge less the insulator's, and that for electrons is the insulator's conduction edge less the channel's. By our own rule, the glass's valence edge passes over one filled level for every 20 anions, which in oxides usually puts it 0.2 to 0.7 eV under the highest, and with nitrogen can put it further. Its conduction edge passes over up to as many empty levels that are spread over fewer than ten atoms.", "run_times": ["r²SCAN and HSE06 on the channel's crystal (4 atoms): 11 s on 16 vCPUs (Intel Xeon).", "melt, quench and vibrations of the glass with PET-MAD, 6 runs (131 atoms): 1,914 to 2,670 s each on 4 vCPUs (AMD EPYC).", "r²SCAN relaxation of the glass in the DFT code, 6 runs (131 atoms): 128 to 364 s each on 16 vCPUs (Intel Xeon).", "levels of the glass in the DFT code, once with HSE06 and twice with dielectric-dependent PBE0, 6 runs (131 atoms): 288 to 457 s each on 16 vCPUs (Intel Xeon).", "melt and quench of the insulator on the channel with PET-MAD, 10 runs (309 atoms): 590 to 2,014 s each on 16 vCPUs (AMD EPYC, Intel Xeon).", "r²SCAN relaxation of the stack in the DFT code, 10 runs (399 atoms): 454 to 1,066 s each on 16 vCPUs (Intel Xeon)."]}